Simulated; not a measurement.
{"formula": "Rb2PbF6", "space_group": "P-3m1", "property": "orbital make-up of the electronic states", "method": {"name": "r²SCAN, with Löwdin's projections of the states", "program": "our DFT code", "known_error": "In our tests on 61 crystals, our DFT code and VASP agreed within 0.05 eV on a centre and 1 point on a share nine times in ten, but another choice of orbitals often changes a share by 10 to 60% of itself, and typically moves a centre by 0.1 eV, or by 0.3 for an early metal's d and 0.7 for a metal's p."}, "notes": ["Our DFT code projects the states on free atoms' orbitals, made orthogonal by Löwdin's method, and our own script averages over energy, so counts and shares are approximate.", "A shell's centre is the mean energy of the middle 80% of its filled states, over all its element's atoms, and its marks are the means around their 10% and 90% points. Its count includes its share of the bonds, so a formally empty shell has one too.", "What a shell has below the lowest energy that is counted, as in the 2s bands of N, O and F, is left out, so its count can be short.", "Energies are from the valence-band top, and states are counted down to −12 eV, or −17 for Rb 4p and Pb 6s. A shell may have gaps between its marks, so its centre is a mean and needn't be a level. Weight in a distant band can pull a mark far out, and the centre too.", "The shares of the highest filled and the lowest empty state are means over any states that are degenerate with them. Those within 0.3 eV can differ, since a flatter band nearby can outweigh that state.", "The rest of the states lies in shells that aren't named, such as most elements' outer s, or in no orbital, as between the atoms. Most metals' empty p shells aren't projected on, so their neighbours' counts and shares take in part of that weight.", "These states are calculated without spin–orbit coupling, which would split Pb 6p and Rb 4p.", "The remaining notes are on the crystal's structure and ground state.", "The gap of a halide in r²SCAN is typically 25 to 35% too narrow, by our tests."], "caution": "The crystal's structure or ground state is in some doubt; see the notes after the results.", "structure": {"cell": {"a": 6.173, "c": 4.767}, "sites": [["Rb", "2d", "1/3", "2/3", 0.2922], ["Pb", "1a", 0, 0, 0], ["F", "6i", 0.1641, 0.8359, 0.7667]], "relaxed_in": "r²SCAN", "starting_structure": "a calculated one, made by putting other elements into a structure from the Materials Project or the Crystallography Open Database and relaxing it with the learned potential PET-OMat"}, "values": {"filled_shells": {"Rb 4p": {"electrons_per_atom": 6.0, "centre_eV": -6.22, "lower_mark_eV": -6.4, "upper_mark_eV": -6.0}, "Pb 6s": {"electrons_per_atom": 0.8, "centre_eV": -5.33, "lower_mark_eV": -5.9, "upper_mark_eV": -5.3}, "Pb 6p": {"electrons_per_atom": 0.7, "centre_eV": -2.19, "lower_mark_eV": -3.2, "upper_mark_eV": -1.5}, "F 2p": {"electrons_per_atom": 5.6, "centre_eV": -0.75, "lower_mark_eV": -2.5, "upper_mark_eV": -0.1}}, "shares_within_0.3_eV_of_the_valence_band_top_percent": {"F 2p": 98, "the rest": 2}, "shares_within_0.3_eV_of_the_conduction_band_bottom_percent": {"F 2p": 39, "Pb 6s": 38, "the rest": 23}, "shares_of_the_highest_filled_state_percent": {"F 2p": 97, "the rest": 3}, "shares_of_the_lowest_empty_state_percent": {"F 2p": 36, "Pb 6s": 34, "the rest": 29}}, "ground_state": {"method": "r²SCAN", "program": "our DFT code", "energy_above_hull_meV_per_atom": 0, "magnetic_order": "none"}, "notes_on_the_results": {"notes": ["The highest energy at which Rb 4p holds most of the states is −6.04 eV, and the next band begins 0.65 eV above that.", "The remaining notes are on the crystal's structure and ground state.", "Learned potentials relaxed some other structures of this formula and put them higher, and DFT didn't calculate them, so one may still be lower."]}, "run_times": {"this_property": ["Our DFT code, r²SCAN single point with density of states (9 atoms, 150 k-points, 1,452-point k-mesh for the density of states): 10 s on 16 vCPUs (Intel Xeon)."]}}